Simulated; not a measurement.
{"formula": "W0.95V0.05S2", "space_group": "R3m", "property": "random alloy", "of": {"alloy": "W1-xVxS2", "x": 0.05}, "method": {"name": "r²SCAN+rVV10 on a special quasirandom cell of 60 atoms, at 0 K and without the entropy of mixing", "program": "The DFT code, and icet 4.0 for the arrangement", "known_error": "We have no test on such alloys, and in our tests on eight alloys of two metals, the mixing energy missed the measured or fitted one by 17 meV per atom on average, and by 48 in Cu–Au."}, "notes": ["In our tests two codes' mixing energies differed by up to 1.3 meV per atom, which here would be 0.08 eV in the interaction parameter.", "The cell holds a single V atom, so it shows an isolated impurity and no clusters.", "The distances are means over each shared site's 6 nearest atoms.", "The formation energy is relative to bcc W, bcc V and orthorhombic S₈."], "structure": {"cell": {"a": 3.176, "c": 18.529}, "sites": [[{"W": 0.95, "V": 0.05}, "3a", 0, 0, 0], ["S", "3a", 0, 0, 0.2496], ["S", "3a", 0, 0, 0.4171]], "relaxed_in": "r²SCAN+rVV10", "starting_structure": "one between the relaxed WS2 and VS2, both begun in the structure of WS2, which is a measured one from the Crystallography Open Database"}, "values": {"mixing_energy_meV_per_atom": 0.7, "interaction_parameter_eV_per_shared_site": 0.047, "formation_energy_eV_per_atom": -0.921, "net_spin_moment_μB_per_atom": 0.0, "density_g_per_cm3": 7.43, "volume_Å3_per_atom": 17.99, "volume_above_vegards_law_percent": -0.6, "mean_nearest_neighbour_distances_Å": {"W–S": 2.4, "V–S": 2.36}}, "ground_state": {"method": "r²SCAN+rVV10", "program": "dft", "energy_above_hull_meV_per_atom": 3}, "notes_on_the_results": {"notes": ["The cell has no gap in r²SCAN+rVV10, so HSE06 wasn't run.", "The mixing energy takes the end members on the cell's own k-points, and would be 0.7 meV per atom with them on their usual meshes. In our tests on small cells of metals, the k-points left errors of up to 4 meV per atom in the mixing energy.", "The cell's spins were started in the antiferromagnetic order that was found for VS2. No other start was tried, so a lower state may exist, and a real alloy's spins may be disordered. The mixing energy is taken from each end member's own lowest state, which for WS2 has no moments.", "The cell ended with next to no moment.", "The structure is the supercell's average, in WS2's symmetry, and the atoms lie up to 0.05 Å from its sites. A learned potential took the relaxation's first steps, and DFT finished it."]}, "run_times": {"this_property": ["r²SCAN+rVV10 single point, 2 runs (3 atoms): 2 s (108 k-points) and 14 s (196 k-points, spin-polarised) on 4 vCPUs (AMD EPYC).", "r²SCAN+rVV10 relaxation, 2 runs (3 atoms): 5 s (722 k-points, 4 steps) and 8 s (196 k-points, 7 steps) on 4 vCPUs.", "r²SCAN+rVV10 single point with band energies, 2 runs (3 atoms, 196 k-points): 3 s (bands at 37 k-points) and 4 s (bands at 151 k-points) on 4 vCPUs (AMD EPYC).", "r²SCAN+rVV10+SOC single point with band energies, 2 runs (3 atoms, 108 k-points): 3 s (bands at 11 k-points) and 3 s (with a search for the band edges over many further k-points) on 4 vCPUs (AMD EPYC).", "The learned potential PET-OMat, first guess at the structure, which DFT may not use (3 atoms): 10 s on 4 vCPUs (AMD EPYC).", "r²SCAN+rVV10 single point, 8 runs: from 5 s (3 atoms, 722 k-points, light settings) to 11 s (3 atoms, 1,600 k-points, spin-polarised, light settings) on 4 vCPUs (AMD EPYC), summing to 62 s.", "r²SCAN+rVV10 single point, 10 runs: from 6 s (12 atoms, 196 k-points, spin-polarised, light settings) to 2.3 min (60 atoms, 96 k-points) on 16 vCPUs (AMD EPYC), summing to 4.9 min.", "r²SCAN+rVV10 relaxation, 3 runs (3 atoms, spin-polarised): from 12 s (338 k-points, 6 steps) to 17 s (432 k-points, 8 steps) on 4 vCPUs (AMD EPYC), summing to 43 s.", "r²SCAN+rVV10 relaxation, 4 runs (spin-polarised): from 17 s (3 atoms, 4,624 k-points, 3 steps) to 2.3 min (60 atoms, 18 k-points, 6 steps) on 16 vCPUs (AMD EPYC), summing to 5.2 min.", "r²SCAN+rVV10 single point with band energies, 3 runs (6 atoms, 2,312 k-points, spin-polarised): from 9 s (bands at 11 k-points) to 15 s (bands at 149 k-points) on 16 vCPUs (AMD EPYC), summing to 35 s.", "The learned potential PET-OMat, relaxations of the shaken end members, with the choice of their supercell (60 atoms): 3.9 min on 4 vCPUs (AMD EPYC).", "icet and the learned potential PET-OMat, search for a special quasirandom structure, and its relaxation to start DFT from (60 atoms): 66 s on 4 vCPUs (AMD EPYC).", "Together these used 3.4 vCPU-hours.", "Of these, the runs added for a random alloy's supercell (methods run: r²SCAN+rVV10, a learned potential) used 3.3 vCPU-hours.", "A calculation may also rest on runs that weren't added for it.", "Its runs, timed or not, include those on its pure end members."]}}